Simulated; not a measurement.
{"formula": "Pt7InP2", "space_group": "I4/mmm", "property": "plasma frequency and Fermi velocity", "method": {"name": "r²SCAN", "program": "The DFT code and BoltzTraP2 26.3.1", "known_error": "In our tests on 28 metals, its plasma frequencies missed the measured ones by 13% in the median and were mostly too high, most of all in the magnets Fe and FeSn, at 1.7 and 2.6 times the measured."}, "notes": ["BoltzTraP2 interpolated the bands from 302 irreducible k-points. The sums over the Fermi surface are at 300 K, without spin–orbit coupling. The plasma frequency is Drude's, unscreened. All electrons are taken to have one mean free path λ, which isn't calculated. Correlations that make electrons heavier are left out."], "structure": {"cell": {"a": 3.954, "c": 20.078}, "sites": [["Pt", "2a", 0, 0, 0], ["Pt", "4d", 0, 0.5, 0.25], ["Pt", "8g", 0, 0.5, 0.1058], ["In", "2b", 0, 0, 0.5], ["P", "4e", 0, 0, 0.1731]], "relaxed_in": "r²SCAN", "starting_structure": "a calculated one from the Alexandria database"}, "values": {"plasma_frequency_eV": 4.21, "rms_fermi_velocity_1e5_m_per_s": 6.7, "resistivity_times_mean_free_path_1e-16_ohm_m2": 21.1, "lowest_plasma_frequency_eV": 4.1, "highest_plasma_frequency_eV": 4.26, "resistivity_times_mean_free_path_along_best_axis_1e-16_ohm_m2": 20.7, "resistivity_times_mean_free_path_along_worst_axis_1e-16_ohm_m2": 21.8}, "ground_state": {"method": "r²SCAN", "program": "dft", "energy_above_hull_meV_per_atom": 59, "magnetic_order": "none"}, "notes_on_the_results": {"notes": ["The plasma frequency is 4.26 eV in the ab plane and 4.10 along c, with a root mean square of 4.21. On their own k-mesh, these sums have 0.24 states per eV and atom at the Fermi level.", "The resistivity times λ is 20.7 × 10⁻¹⁶ Ω m² in the ab plane and 21.8 along c, with a harmonic mean of 21.1."]}, "run_times": {"this_property": ["r²SCAN single point with band energies (10 atoms, 288 k-points, bands at 65 k-points): 19 s on 4 vCPUs (AMD EPYC).", "r²SCAN single point with band energies, 4 runs (10 atoms, 288 k-points): from 10 s (bands at 157 k-points) to 19 s (bands at 320 k-points) on 16 vCPUs (AMD EPYC), summing to 60 s.", "BoltzTraP2, band interpolation and Boltzmann transport, 3 runs (10 atoms, 9 bands): from 8 s (65 irreducible k-points) to 10 s (302 irreducible k-points) on 4 vCPUs (Intel Xeon), summing to 27 s.", "Together these used 19 vCPU-minutes."]}}